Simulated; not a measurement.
{"formula": "Na21Ba14CaN6", "space_group": "C2/m", "property": "Bader charges", "method": {"name": "r²SCAN, with Bader's analysis of the density", "program": "our DFT code", "known_error": "In our tests on over 100 crystals, our DFT code's and VASP's mean charges of an element differed by 0.01 e in the median, and by about 0.3 e at most, in perchlorates, where our DFT code's match a calculation with all the electrons."}, "notes": ["Sites are numbered by element in the order of the structure's list, and are given only where an element's atoms differ by 0.05 e or more.", "A Bader charge is not an oxidation state: in a salt it's usually smaller, and in an alloy it also counts how the atoms share the space.", "Our own script averages the atoms' charges, and gives any maximum of the density on a bond between two like atoms of a non-metal or metalloid to those atoms.", "Electrons between the atoms, as in an electride, count as an atom's unless the density has a maximum there."], "structure": {"cell": {"a": 21.495, "b": 12.645, "c": 16.264, "beta": 129.31}, "sites": [["Na", "2a", 0, 0, 0], ["Na", "4e", 0.25, 0.25, 0], ["Na", "4h", 0, 0.1792, 0.5], ["Na", "4i", 0.1347, 0, 0.4678], ["Na", "4i", 0.1791, 0, 0.0294], ["Na", "4i", 0.1959, 0, 0.2903], ["Na", "4i", 0.4451, 0, 0.5465], ["Na", "8j", 0.1481, 0.3524, 0.7187], ["Na", "8j", 0.1998, 0.2716, 0.5532], ["Ba", "4i", 0.1976, 0, 0.7723], ["Ba", "4i", 0.3749, 0, 0.7366], ["Ba", "4i", 0.3998, 0, 0.088], ["Ba", "8j", 0.0076, 0.2167, 0.2233], ["Ba", "8j", 0.1149, 0.2904, 0.0931], ["Ca", "2b", 0, 0.5, 0], ["N", "4i", 0.3461, 0, 0.88], ["N", "8j", 0.0069, 0.3574, 0.1169]], "relaxed_in": "r²SCAN", "starting_structure": "a calculated one from the Materials Project"}, "values": {"mean_charges_e": {"Na": -0.24, "Ba": 1.05, "Ca": 1.41, "N": -1.85}, "charges_of_unlike_sites_e": {"Na1": -0.83, "Na2": -0.95, "Na3": 0.35, "Na4": -0.55, "Na5": 0.09, "Na6": 0.12, "Na7": -0.31, "Na8": -0.09, "Na9": -0.31, "Ba1": 0.98, "Ba2": 1.14, "Ba3": 1.1, "Ba4": 0.93, "Ba5": 1.12}, "mean_basin_volumes_Å3": {"Na": 47.3, "Ba": 41.5, "Ca": 11.5, "N": 20.7}}, "ground_state": {"method": "r²SCAN", "program": "our DFT code", "energy_above_hull_meV_per_atom": 1, "magnetic_order": "none"}, "run_times": {"this_property": ["Our DFT code, r²SCAN single point with Bader charges (42 atoms, 63 k-points): 77 s on 16 vCPUs (AMD EPYC)."]}}